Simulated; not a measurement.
{"material": "amorphous SiO₂/largely crystalline HfO₂ with an oxide layer of 50% Dy and 50% Ra, at 3.6×10¹⁴ cations/cm²", "family": "thinner and thicker dipole layers between amorphous silica and largely crystalline hafnia", "design": {"dopant": "Ra", "codopant": "Dy", "share": 50, "cations": 4}, "added_cations_1e14_per_cm2": {"Dy": 1.81, "Ra": 1.81}, "method": "Learned potentials made this structure. NEP89 quenched the two films, and PET-MAD relaxed them, and then, with every mass set to 25 u, melted the middle of the stack at 5000 K, held it at 3200 K for 4.5 ps, cooled it to 1400 K in 9 ps and then to 100 K, and relaxed it. r²SCAN in our DFT code at 500 eV (PAW, Γ point, dipole correction) then relaxed it for up to 12 steps, towards 0.12 eV/Å. Atoms tagged 0 stayed where the potentials put them, and those tagged 2 moved as one body. The undoped stacks' and crystalline oxides' values were calculated beforehand in our DFT code, with the same PAW files. A threshold shift is the vacuum step of a blank, which is the same stack with a layer of HfO₂, less this stack's. The learned potential is poor for open 4f shells, so it melted Y in place of Dy, and only the DFT relaxation tells the two apart. There Dy is trivalent, with its 4f electrons held in the core, so their levels are left out of the gap. The blank's layer has as many cations as this one. What HSE06 adds to the blank is taken from a blank with eight. No cell was tested for whether bonds still join the silica to the hafnia.", "check_against_measurements": "At this dose the method failed its check. With La, Al and Y, mean shifts from the blank were 0.165 V off, where predicting no shift gives 0.166, though the three came out in the measured order. From the stack with no layer, which wasn't the check's zero, they were 0.05 V off. The measured values were interpolated or scaled from other doses, and the other elements and quantities are unchecked at this one. Measured with Dy alone, in other stacks: about −0.25 V from a 1 nm cap, of which an unknown share reached the interface (Van Elshocht et al., Journal of Vacuum Science and Technology B 27, 209, 2009). No measured shift was compared for Ra.", "limits": "There is no silicon channel, gate metal or fixed charge, and the layer was put at the interface by hand. The potentials have no explicit long-range electrostatics. PET-MAD's energies favour large dipoles more than r²SCAN's do, so it probably exaggerates differences between layers. The slab's free faces can set its gap. The melt's height is fixed by an assumed volume for each oxide, which the added thickness mostly repeats.", "note": "This is one small glass. Its step scatters from glass to glass by 0.6 to 1.2 V, depending on the layer, so only the mean of many is a prediction. A state's shares are as our DFT code divides it among the atoms, and another division would give other shares.", "caution": "Some of these results are doubtful; see the notes after them.", "zero_of_the_shifts": "The blank only adds HfO₂ to HfO₂, which should shift nothing, yet its vacuum step lies 0.21 ± 0.05 V from that of the stack with no layer, for an unknown cause. So the zero of these shifts is unsure by about that much, and those from the blank were mostly more negative than the measured ones.", "threshold_shift_of_all_cells_V": {"mean": -0.518, "standard_error": 0.079, "cells": 128, "mean_from_the_stack_with_no_layer": -0.305}, "r2SCAN": {"vacuum_step_hafnia_less_silica_eV": 0.135, "slab_gap_eV": 3.541, "highest_filled_state_shares": {"Si": 0.0, "O": 0.92, "Hf": 0.04, "Ra": 0.03, "Dy": 0.01}, "lowest_empty_state_shares": {"Si": 0.19, "O": 0.68, "Hf": 0.03, "Ra": 0.04, "Dy": 0.06}, "threshold_shift_V": -1.482, "largest_force_left_eV_per_angstrom": 0.065, "dopants": {"Dy": {"effective_coordination_number": 4.44, "oxygen_bond_angstrom": 2.204, "share_of_its_oxygens_on_Si": 0.38, "share_of_its_oxygens_on_Hf": 0.62}, "Ra": {"effective_coordination_number": 5.38, "oxygen_bond_angstrom": 2.749, "share_of_its_oxygens_on_Si": 0.5, "share_of_its_oxygens_on_Hf": 0.58}}, "Si_O_Si_bridges": 46, "oxygens_on_one_Si": 4, "O_O_bonds": 0}, "structure_from_the_learned_potentials": {"cell_angstrom": [10.5, 10.5, 28.0], "elements": "Si O Si O O Si Si O Si O O O O Si O Si O O O O Si O Si O O Si Si Si O O O O Si O O Si O O O Si O O O Si O Si O O O O O O O Si Si O O O O O O O Si Si Si O Si O O Si O O Hf Hf Hf Hf Hf O O O Hf Hf O Hf Hf O O O O O O Hf O O O O O O Hf Hf O Hf O O O O O O Hf O O O Hf O Hf O Hf Hf O O O O O Hf O Hf O O O O O Hf Hf O Hf Hf O O O O O O O O Ra O Dy O O Ra O Dy O", "tags": "111100101001000000000101111000010101001010100010101100110001111111110011222122222111221121121212111112121112121222121121221212121221122121112122111111111", "positions_angstrom": [[7.101, 4.782, 9.158], [4.825, 2.464, 11.968], [0.906, 1.251, 11.588], [10.095, 0.299, 12.057], [0.617, 8.298, 5.795], [5.634, 7.336, 8.475], [5.366, 3.954, 11.458], [6.863, 6.361, 8.925], [10.236, 7.814, 10.963], [8.092, 10.269, 7.871], [0.619, 5.64, 5.93], [5.175, 8.093, 9.807], [3.835, 1.949, 5.304], [0.667, 4.243, 6.761], [4.625, 6.351, 7.649], [8.202, 0.136, 6.277], [4.425, 3.103, 7.546], [7.179, 9.641, 5.465], [0.771, 4.534, 8.359], [8.822, 2.155, 8.505], [4.677, 1.736, 8.384], [5.801, 4.046, 9.884], [8.435, 2.931, 7.138], [2.997, 9.537, 9.475], [6.704, 4.229, 12.353], [3.07, 6.188, 11.477], [3.928, 1.244, 11.293], [1.352, 7.004, 6.391], [7.817, 1.752, 6.154], [5.42, 7.312, 5.303], [9.778, 3.491, 6.438], [0.985, 8.727, 10.5], [3.579, 0.453, 5.948], [9.291, 4.76, 12.895], [2.006, 3.444, 6.328], [4.029, 8.916, 10.565], [9.753, 10.49, 5.796], [1.272, 7.04, 8.024], [3.502, 7.778, 11.61], [5.799, 8.831, 5.869], [4.633, 10.238, 11.375], [2.869, 7.014, 5.842], [2.504, 0.971, 12.042], [7.788, 0.97, 8.92], [6.238, 1.427, 8.708], [0.658, 9.84, 6.292], [8.211, 4.796, 10.368], [2.009, 0.063, 5.738], [10.453, 6.387, 10.221], [0.725, 9.852, 7.902], [7.952, 0.628, 10.509], [9.018, 8.774, 10.431], [3.978, 0.544, 7.526], [3.627, 3.347, 6.15], [8.389, 7.856, 13.215], [0.994, 0.826, 9.999], [5.976, 8.555, 7.462], [4.214, 4.76, 5.551], [7.401, 4.099, 7.661], [1.918, 5.934, 12.524], [9.938, 7.706, 12.58], [3.832, 1.767, 9.773], [8.05, 5.168, 11.976], [1.122, 5.91, 9.173], [8.763, 10.051, 11.414], [4.32, 5.154, 11.814], [1.393, 9.859, 9.391], [7.584, 6.708, 12.333], [4.566, 9.791, 5.387], [4.319, 6.324, 6.047], [0.637, 2.692, 12.207], [2.534, 5.826, 9.975], [6.798, 4.265, 21.165], [9.386, 2.512, 22.264], [4.135, 9.514, 22.256], [2.273, 4.128, 17.034], [9.388, 9.512, 22.261], [8.239, 0.766, 22.689], [5.389, 6.013, 20.68], [2.667, 6.014, 20.876], [1.552, 4.265, 21.168], [5.313, 6.18, 18.602], [3.637, 2.554, 17.334], [10.282, 2.516, 18.5], [9.385, 6.011, 22.263], [5.429, 4.268, 22.64], [9.047, 9.519, 16.888], [1.31, 4.226, 18.936], [0.179, 7.767, 22.63], [6.472, 2.387, 17.173], [3.987, 0.676, 18.966], [1.552, 7.765, 21.16], [3.825, 9.787, 16.869], [8.237, 4.265, 22.692], [6.311, 6.374, 16.875], [0.178, 4.26, 22.637], [8.913, 2.585, 16.74], [9.258, 7.727, 18.623], [2.544, 7.851, 17.123], [2.536, 0.778, 17.533], [3.978, 7.749, 18.55], [6.801, 7.76, 21.161], [4.01, 5.125, 17.442], [2.665, 2.517, 20.88], [6.513, 0.664, 18.981], [7.207, 0.619, 15.235], [3.719, 7.305, 15.57], [0.14, 2.507, 20.682], [5.203, 2.346, 18.61], [7.919, 6.011, 20.87], [6.558, 7.787, 19.048], [5.386, 2.523, 20.68], [6.802, 0.765, 21.162], [2.664, 9.516, 20.868], [10.373, 9.481, 18.504], [5.428, 0.766, 22.628], [7.741, 0.668, 17.145], [5.166, 9.482, 18.544], [8.239, 7.758, 22.689], [6.49, 9.347, 17.024], [7.914, 2.517, 20.875], [2.988, 7.769, 22.687], [9.257, 0.786, 18.667], [4.135, 2.516, 22.266], [1.269, 7.77, 18.992], [1.549, 0.765, 21.162], [8.937, 5.902, 16.903], [2.988, 0.763, 22.687], [1.334, 6.078, 17.001], [0.137, 9.516, 20.676], [5.429, 7.765, 22.633], [7.972, 7.753, 16.977], [7.672, 4.209, 17.141], [2.988, 4.268, 22.697], [4.137, 6.015, 22.266], [10.384, 5.994, 18.497], [5.388, 9.511, 20.673], [8.024, 7.802, 14.771], [1.137, 2.36, 16.945], [6.326, 4.312, 18.907], [0.144, 6.01, 20.683], [1.264, 0.754, 19.058], [0.179, 0.76, 22.636], [7.911, 9.512, 20.879], [8.208, 2.431, 14.024], [9.227, 4.228, 18.747], [0.942, 4.429, 13.482], [6.776, 4.296, 15.352], [2.576, 4.318, 15.054], [5.371, 9.488, 14.577], [1.331, 9.538, 17.042], [4.795, 5.404, 15.4], [7.927, 9.395, 12.666]]}, "structure_after_r2SCAN": {"cell_angstrom": [10.5, 10.5, 28.0], "elements": "Si O Si O O Si Si O Si O O O O Si O Si O O O O Si O Si O O Si Si Si O O O O Si O O Si O O O Si O O O Si O Si O O O O O O O Si Si O O O O O O O Si Si Si O Si O O Si O O Hf Hf Hf Hf Hf O O O Hf Hf O Hf Hf O O O O O O Hf O O O O O O Hf Hf O Hf O O O O O O Hf O O O Hf O Hf O Hf Hf O O O O O Hf O Hf O O O O O Hf Hf O Hf Hf O O O O O O O O Ra O Dy O O Ra O Dy O", "tags": "111100101001000000000101111000010101001010100010101100110001111111110011222122222111221121121212111112121112121222121121221212121221122121112122111111111", "positions_angstrom": [[7.026, 4.762, 9.125], [4.702, 2.479, 11.901], [0.804, 1.221, 11.528], [10.056, 0.202, 12.022], [0.617, 8.298, 5.795], [5.634, 7.336, 8.475], [5.231, 3.962, 11.383], [6.863, 6.361, 8.925], [10.213, 7.746, 10.904], [8.092, 10.269, 7.871], [0.619, 5.64, 5.93], [5.159, 8.093, 9.799], [3.835, 1.949, 5.304], [0.667, 4.243, 6.761], [4.625, 6.351, 7.649], [8.202, 0.136, 6.277], [4.425, 3.103, 7.546], [7.179, 9.641, 5.465], [0.771, 4.534, 8.359], [8.822, 2.155, 8.505], [4.677, 1.736, 8.384], [5.649, 4.111, 9.806], [8.435, 2.931, 7.138], [2.968, 9.489, 9.426], [6.574, 4.204, 12.23], [2.967, 6.183, 11.48], [3.827, 1.235, 11.261], [1.352, 7.004, 6.391], [7.817, 1.752, 6.154], [5.42, 7.312, 5.303], [9.778, 3.491, 6.438], [1.001, 8.639, 10.493], [3.579, 0.453, 5.948], [9.077, 4.644, 12.853], [2.006, 3.444, 6.328], [3.985, 8.896, 10.538], [9.753, 10.49, 5.796], [1.272, 7.04, 8.024], [3.471, 7.758, 11.598], [5.799, 8.831, 5.869], [4.543, 10.232, 11.35], [2.869, 7.014, 5.842], [2.398, 0.968, 11.988], [7.788, 0.97, 8.92], [6.238, 1.427, 8.708], [0.658, 9.84, 6.292], [8.161, 4.597, 10.27], [2.009, 0.063, 5.738], [10.404, 6.325, 10.152], [0.725, 9.852, 7.902], [7.944, 0.586, 10.485], [9.069, 8.744, 10.281], [3.978, 0.544, 7.526], [3.627, 3.347, 6.15], [8.231, 7.698, 12.977], [0.92, 0.76, 9.957], [5.976, 8.555, 7.462], [4.214, 4.76, 5.551], [7.401, 4.099, 7.661], [1.74, 5.933, 12.423], [9.84, 7.607, 12.491], [3.776, 1.743, 9.73], [7.938, 5.056, 11.845], [1.121, 5.9, 9.16], [8.756, 9.952, 11.325], [4.193, 5.132, 11.859], [1.364, 9.801, 9.391], [7.542, 6.636, 11.915], [4.566, 9.791, 5.387], [4.319, 6.324, 6.047], [0.462, 2.679, 12.022], [2.536, 5.829, 9.943], [6.34, 3.644, 20.658], [8.927, 1.891, 21.757], [3.676, 8.893, 21.75], [1.897, 3.501, 16.579], [8.929, 8.89, 21.754], [7.78, 0.144, 22.182], [4.93, 5.392, 20.174], [2.209, 5.393, 20.369], [1.093, 3.644, 20.661], [4.882, 5.579, 18.109], [3.246, 1.927, 16.826], [9.855, 1.914, 17.986], [8.926, 5.39, 21.756], [4.971, 3.647, 22.133], [8.635, 8.908, 16.453], [0.898, 3.633, 18.429], [-0.28, 7.146, 22.123], [6.097, 1.797, 16.729], [3.544, 0.064, 18.468], [1.093, 7.144, 20.653], [3.392, 9.161, 16.38], [7.779, 3.644, 22.185], [5.869, 5.803, 16.389], [-0.28, 3.639, 22.131], [8.542, 2.031, 16.261], [8.84, 7.123, 18.194], [2.128, 7.246, 16.606], [2.117, 0.164, 17.032], [3.555, 7.138, 18.04], [6.342, 7.139, 20.655], [3.594, 4.508, 16.998], [2.206, 1.896, 20.373], [6.063, 0.058, 18.495], [6.846, 0.112, 14.75], [3.294, 6.692, 15.084], [-0.318, 1.886, 20.175], [4.79, 1.733, 18.119], [7.461, 5.39, 20.363], [6.142, 7.185, 18.54], [4.927, 1.902, 20.173], [6.343, 0.144, 20.655], [2.206, 8.894, 20.361], [9.958, 8.885, 18.006], [4.969, 0.145, 22.122], [7.328, 0.079, 16.631], [4.724, 8.886, 18.046], [7.78, 7.137, 22.182], [6.078, 8.793, 16.561], [7.455, 1.895, 20.368], [2.53, 7.147, 22.18], [8.836, 0.2, 18.175], [3.677, 1.895, 21.759], [0.849, 7.119, 18.453], [1.09, 0.143, 20.655], [8.5, 5.334, 16.446], [2.53, 0.142, 22.18], [0.88, 5.426, 16.4], [-0.322, 8.895, 20.169], [4.97, 7.144, 22.126], [7.519, 7.175, 16.612], [7.259, 3.607, 16.696], [2.529, 3.647, 22.19], [3.678, 5.394, 21.759], [9.962, 5.39, 17.983], [4.929, 8.889, 20.166], [7.674, 7.405, 14.425], [0.752, 1.756, 16.448], [5.899, 3.708, 18.426], [-0.315, 5.389, 20.176], [0.831, 0.135, 18.545], [-0.28, 0.139, 22.129], [7.452, 8.891, 20.373], [7.878, 2.01, 13.567], [8.812, 3.635, 18.281], [0.7, 4.395, 13.355], [6.345, 3.702, 14.94], [2.349, 3.75, 14.625], [4.991, 8.869, 14.193], [0.903, 8.924, 16.53], [4.4, 4.799, 14.925], [7.845, 9.251, 12.472]]}, "notes_on_the_results": {"known_limit": "Where our DFT code holds a lanthanide's 4f shell in the core, it uses pslibrary's PAW files with an added f projector. That projector was set by agreement with VASP, so a repeat in VASP isn't wholly independent. "}, "run_times": ["melt and quench of 2 cells with the learned potential PET-MAD, 64 runs (153 atoms): 2,595 to 5,361 s each on 4 vCPUs (AMD EPYC, Intel Xeon).", "r²SCAN relaxation in our DFT code, 128 runs (153 atoms): 208 to 2,687 s each on 16 vCPUs (AMD EPYC, Intel Xeon).", "HSE06 single point in our DFT code, 4 runs (153 atoms): 413 to 945 s each on 16 vCPUs (AMD EPYC, Intel Xeon)."]}